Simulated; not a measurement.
{"formula": "FrLiPbS2", "space_group": "C2/m", "property": "effective masses", "method": {"name": "r²SCAN+rVV10 without spin–orbit coupling or phonons, as the bare bands' conductivity masses, averaged over each edge's carriers at 300 K", "program": "The DFT code and BoltzTraP2 26.3.1", "known_error": "Without spin–orbit coupling, masses in compounds of Tl, Pb, Bi, Po or At can be far off, and in our tests on two lead chalcogenides were about four times the measured ones or more."}, "notes": ["A carrier's mass is the harmonic mean over directions.", "The distance to the next band is the least at one k-point, among the states within 0.1 eV of the edge.", "Spin–orbit coupling on its heavy atoms can change the masses markedly.", "Coordinates of k are in the reciprocal axes of the conventional cell.", "The remaining notes are on the crystal's structure and ground state.", "Nearly all the compounds of Fr from which the hull is built are copies of like elements' compounds, so a missing competing phase is likelier than usual.", "The gap in r²SCAN+rVV10 is typically 20 to 30% too narrow, by our tests.", "With spin–orbit coupling a gap in r²SCAN+rVV10 is usually too narrow, so it needn't be nearer the real one than the gap without."], "caution": "Some of these results are doubtful; see the notes after them.", "values": {"electron_mass_mₑ": 0.49, "electron_masses_by_direction_mₑ": {"at 23° from [10−1]": 0.38, "along [101]": 0.57, "along b": 0.58}, "electron_density_of_states_mass_mₑ": 0.52, "effective_density_of_conduction_states_at_300_K_per_cm3": 9.5e+18, "conduction_bottom_at": "zone-boundary point k = (0, 0, 0.5)", "distance_to_the_next_conduction_band_eV": 0.53, "hole_mass_mₑ": 2.3, "hole_masses_by_direction_mₑ": {"at 2° from a": 1.1, "along b": 2.7, "at 2° from the normal to the ab plane": 25}, "hole_density_of_states_mass_mₑ": 4.7, "effective_density_of_valence_states_at_300_K_per_cm3": 2.6e+20, "valence_top_at": "near k = (0.97, 0.15, 0.48)", "distance_to_the_next_valence_band_eV": 0.19}, "structure": {"cell": {"a": 15.049, "b": 4.292, "c": 9.655, "beta": 91.63}, "sites": [["Fr", "4i", 0.1572, 0, 0.1754], ["Li", "4i", 0.1965, 0, 0.5622], ["Pb", "4i", 0.4418, 0, 0.2934], ["S", "4i", 0.1554, 0, 0.808], ["S", "4i", 0.3592, 0, 0.5274]], "relaxed_in": "r²SCAN+rVV10", "starting_structure": "a guess, made by putting other elements into another crystal's structure, with its cell estimated from like compounds, by learned potentials and a fit to DFT's volumes"}, "ground_state": {"method": "r²SCAN+rVV10", "program": "dft", "energy_above_hull_meV_per_atom": 7, "magnetic_order": "none"}, "notes_on_the_results": {"notes": ["HSE06 puts the conduction bottom at zone-boundary point k = (1, 0, 0), so the electrons' masses may differ from these."]}, "run_times": {"this_property": ["r²SCAN+rVV10 single point with band energies, 5 runs (10 atoms, 36 k-points): from 21 s (bands at 263 k-points) to 49 s (bands at 320 k-points) on 16 vCPUs (Intel Xeon), summing to 2.6 min.", "r²SCAN+rVV10 single point with band energies (10 atoms, 36 k-points, bands at 1 k-point): 56 s on 4 vCPUs (Intel Xeon).", "BoltzTraP2, band interpolation and Boltzmann transport (10 atoms, 3 bands, 555 irreducible k-points): 5 s on 4 vCPUs (AMD EPYC).", "Together these used 46 vCPU-minutes."]}}